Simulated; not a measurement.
{"formula": "Zr2TiTe6", "space_group": "C2/m", "property": "surface energy and work function", "of": {"face": "(1 0 -1)", "termination": "Te, with Zr at 1.05 Å beneath it as cut"}, "method": {"name": "r²SCAN+rVV10 on a slab", "program": "dft", "known_error": "In our r²SCAN tests, work functions were 0.2 eV too low on average and up to 0.7 (37 faces of 16 crystals), and five elements' mean surface energies within 21% of measurement; compounds' are untested."}, "notes": ["The surface stress is rough: in our test on one face of a metal, it went from 0.8 to 1.9 N/m with the mesh and the thickness.", "Layers, chains or molecules can stay where the learned potential left them, with forces under the limit, so the outer atoms' moves are unsure.", "The cut isn't flat, but goes round some atoms.", "The cut breaks 3.4 Zr–Te (2.91 Å) bonds per nm², for the two new faces together.", "The slab is bare and stoichiometric. A learned potential (PET-OMat) chose its cut and starting positions, from which r²SCAN+rVV10 relaxed it. A reconstruction may have been missed, and no other thickness was tried.", "The values leave out spin–orbit coupling."], "values": {"surface_energy_J_per_m2": 0.4, "work_function_eV": 5.08, "tensile_surface_stress_averaged_over_directions_N_per_m": 0.2, "outer_atoms_move_out_from_slab_middle_A": {"Te": -0.07}}, "structure": {"cell": {"a": 15.026, "b": 3.92, "c": 9.538, "beta": 107.63}, "sites": [["Zr", "4i", 0.3342, 0, 0.6692], ["Ti", "2a", 0, 0, 0], ["Te", "4i", 0.0203, 0, 0.3015], ["Te", "4i", 0.3116, 0, 0.3554], ["Te", "4i", 0.3638, 0, 0.9816]], "relaxed_in": "r²SCAN+rVV10", "starting_structure": "a calculated one from the Alexandria database", "slab": {"atoms": 27, "thickness_A": 13.5, "surface_cell": {"a": 3.92, "b": 15.16, "gamma": 90.0}}}, "ground_state": {"method": "r²SCAN+rVV10", "program": "dft", "energy_above_hull_meV_per_atom": 12, "magnetic_order": "none"}, "notes_on_the_results": {"notes": ["Another cut of this face gives 0.37 J/m², as the mean of its two sides."]}, "run_times": {"this_property": ["The learned potential PET-OMat, first guess at the structure, which DFT may not use (9 atoms): 8 s on 4 vCPUs (AMD EPYC).", "The learned potential PET-OMat, screening and relaxations of candidate slabs, 3 runs (at most 112 atoms): from 90 s (1 face) to 4.2 min (15 faces) on 16 vCPUs (AMD EPYC), summing to 7.7 min.", "r²SCAN+rVV10 relaxation in a fixed cell, 5 runs (cell with vacuum): from 26 s (18 atoms, 40 k-points, 4 steps) to 2.6 min (27 atoms, 20 k-points, 6 steps) on 16 vCPUs, summing to 9.0 min.", "r²SCAN+rVV10 single point, 8 runs: from 36 s (27 atoms, 56 k-points, cell with vacuum) to 2.0 min (27 atoms, 42 k-points, cell with vacuum) on 16 vCPUs, summing to 7.7 min.", "Together these used 6.5 vCPU-hours.", "These runs were for 5 cuts of its faces together."]}}